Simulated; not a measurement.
{"formula": "CdGeN2", "space_group": "Pna2_1", "property": "Seebeck coefficient against doping and temperature", "of": {"carriers": "holes"}, "method": {"name": "Boltzmann equation at a constant relaxation time, on HSE06's bands with spin–orbit coupling, as our own script fitted them to its levels and r²SCAN's", "program": "The DFT code and BoltzTraP2 26.3.1"}, "notes": ["BoltzTraP2 interpolated the bands from 291 k-points that symmetry leaves distinct, and misses further points near the edges by about 2 meV.", "Each mass is that of one parabolic band with as many holes and the same conductivity or Seebeck coefficient.", "The values without an axis are for grains of all orientations side by side.", "While one sign of carrier conducts, the coefficient depends on how the relaxation time changes with energy, and not on its length. The second set of values has scattering in proportion to the density of states, which in doped crystals missed measurements by more, nearly always falling short, and sometimes had the wrong sign.", "Doping only moves the Fermi level in the static crystal's bands, which is crude at 10²¹ per cm³. Phonon drag and polarons are left out, and whether the crystal can be so doped or so heated isn't calculated.", "The remaining notes are on the crystal's structure and ground state.", "The gap in r²SCAN is typically 20 to 30% too narrow, by our tests."], "caution": "Some of these results are doubtful; see the notes after them.", "values": {"net_doping_per_cm3": [1e+18, 1e+19, 1e+20, 1e+21], "seebeck_coefficient_microvolt_per_K": {"300 K": [683, 486, 299, 148], "600 K": [797, 599, 402, 212], "900 K": [838, 640, 442, 246]}, "seebeck_coefficient_with_scattering_by_density_of_states_microvolt_per_K": {"300 K": [540, 344, 165, 55], "600 K": [693, 495, 300, 133], "900 K": [768, 570, 373, 187]}, "seebeck_coefficient_by_axis_microvolt_per_K": {"a": {"300 K": [635, 438, 256, 131], "600 K": [779, 581, 385, 204], "900 K": [834, 636, 438, 245]}, "b": {"300 K": [708, 510, 318, 156], "600 K": [816, 618, 420, 229], "900 K": [860, 662, 464, 267]}, "c": {"300 K": [724, 526, 330, 156], "600 K": [803, 604, 406, 211], "900 K": [833, 635, 436, 238]}}, "conductivity_over_relaxation_time_1e18_per_ohm_m_s": {"300 K": [0.021, 0.21, 2.0, 17], "600 K": [0.014, 0.14, 1.4, 13], "900 K": [0.011, 0.11, 1.1, 10]}, "conductivity_over_relaxation_time_by_axis_1e18_per_ohm_m_s": {"a": {"300 K": [0.027, 0.26, 2.4, 16], "600 K": [0.014, 0.14, 1.4, 12], "900 K": [0.01, 0.1, 1.0, 9.4]}, "b": {"300 K": [0.0093, 0.093, 0.92, 8.5], "600 K": [0.0075, 0.075, 0.75, 7.1], "900 K": [0.0063, 0.063, 0.63, 6.1]}, "c": {"300 K": [0.026, 0.26, 2.6, 26], "600 K": [0.021, 0.21, 2.1, 20], "900 K": [0.016, 0.16, 1.6, 15]}}, "fermi_level_below_the_valence_band_top_eV": {"300 K": [-0.13, -0.07, 0.0, 0.07], "600 K": [-0.34, -0.22, -0.1, 0.03], "900 K": [-0.58, -0.4, -0.22, -0.03]}, "conductivity_mass_in_electron_masses": {"300 K": [1.4, 1.4, 1.4, 1.7], "600 K": [2.0, 2.0, 2.0, 2.2], "900 K": [2.6, 2.6, 2.6, 2.7]}, "seebeck_mass_in_electron_masses": {"300 K": [4.3, 4.4, 4.7, 6.0], "600 K": [5.3, 5.3, 5.3, 5.3], "900 K": [4.8, 4.8, 4.8, 4.7]}, "highest_power_factor_over_relaxation_time_1e10_W_per_m_K2_s": {"300 K": 37, "600 K": 58, "900 K": 62}, "doping_at_that_power_factor_per_cm3": {"300 K": 1e+21, "600 K": 1e+21, "900 K": 1e+21}, "seebeck_coefficient_at_that_power_factor_microvolt_per_K": {"300 K": 148, "600 K": 212, "900 K": 246}, "gap_of_these_bands_eV": 2.27}, "structure": {"cell": {"a": 5.613, "b": 6.891, "c": 5.425}, "sites": [["Cd", "4a", 0.0789, 0.1236, 0], ["Ge", "4a", 0.0662, 0.6254, 0.0033], ["N", "4a", 0.0475, 0.5928, 0.3435], ["N", "4a", 0.1143, 0.1576, 0.4151]], "relaxed_in": "r²SCAN", "starting_structure": "a calculated one from the Materials Project"}, "ground_state": {"method": "r²SCAN", "program": "dft", "energy_above_hull_meV_per_atom": 0, "magnetic_order": "none"}, "notes_on_the_results": {"notes": ["The bands are r²SCAN's, corrected by a fit to HSE06's own levels at 38 k-points. Near the edges the fit misses a point that is left out of it by about 5 meV, on average.", "The bands have a gap of 2.27 eV, against a gap of 1.44 eV in r²SCAN with spin–orbit coupling.", "Within 0.3 eV of their top, the valence bands have maxima at Γ (one valley), at the zone-boundary point k = (0, 0.5, 0.5) (one valley, shared by 2 bands, 0.02 eV lower), at a point near k = (0.33, 0.35, 0) (4 valleys, with one spin, 0.09 eV lower), at a point near k = (0.33, 0.35, 0) (2 valleys, with one spin, 0.10 eV lower) and further off at other points. Here k is in the reciprocal axes of the conventional cell. Near the valence band's top the fit misses one of HSE06's own levels by 32 meV, so a valley there may be only the fit's, and the holes' masses and coefficients may be well off. Valleys with a barrier of under 15 meV between them count as one. Where the coupling parts the spins, a valley that is named for a point may lie beside it.", "The highest power factor is sought among the dopings of 10¹⁷ to 10²¹ per cm³ that give the coefficient the carriers' own sign, and leave the Fermi level within 0.5 eV of the gap. At 300, 600 and 900 K it is still rising at one of those limits."], "on_the_method": {"known_error": "In our only tests with gaps over 1 eV in r²SCAN, on three oxides and TiCoSb, whose gaps reach 2.2 eV, it fell short of all 14 measured coefficients, typically by a third."}}, "run_times": {"this_property": ["r²SCAN+SOC single point with band energies, 8 runs (16 atoms, 48 k-points): from 17 s (bands at 4 k-points) to 78 s (bands at 67 k-points) on 16 vCPUs (AMD EPYC), summing to 5.6 min.", "Gaussian-process model of a hybrid's correction to the bands, 3 runs: 3 s each on 4 vCPUs (AMD EPYC), summing to 9 s.", "HSE06+SOC single point with band energies, 4 runs (16 atoms, 3×3×3 k-mesh, light settings): from 1.7 min (bands at 6 k-points) to 4.3 min (bands at 9 k-points) on 32 vCPUs, summing to 10 min.", "BoltzTraP2, band interpolation and Boltzmann transport (16 atoms, 18 bands, 291 irreducible k-points): 17 s on 4 vCPUs (AMD EPYC).", "BoltzTraP2, band interpolation and search for valleys (16 atoms, 18 bands, 291 irreducible k-points): 13 s on 4 vCPUs (AMD EPYC).", "Together these used 6.9 vCPU-hours."]}}